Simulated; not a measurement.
{"formula": "K2NbF6", "space_group": "P4_2/mnm", "property": "band gap", "method": {"name": "HSE06, without phonons or spin–orbit coupling", "program": "dft", "known_error": "In our one test on a magnet of a 4d or 5d metal HSE06's gap was about 2 eV wider than the measured one, and in 44 magnetic insulators of 3d metals it missed by 0.7 eV on average."}, "notes": ["HSE06's band edges were sought on its k-mesh, at points where the ground state's bands lie at or near their edges, and where its own levels pointed to a narrower gap. So a place that symmetry doesn't fix is usually taken from those bands, and is only rough.", "An atomic sphere holds only a third to three quarters of a 4d or 5d ion's spin.", "Coordinates of k are in the reciprocal axes of the conventional cell.", "The remaining notes are on the crystal's structure and ground state.", "r²SCAN can choose the wrong magnetic order, or give one to a crystal that really has none."], "caution": "The crystal's structure or ground state is in some doubt; see the notes after the results.", "structure": {"cell": {"a": 5.491, "c": 11.387}, "sites": [["K", "4e", 0, 0, 0.334], ["Nb", "2a", 0, 0, 0], ["F", "4f", 0.2498, 0.2498, 0], ["F", "8j", 0.3275, 0.3275, 0.3679]], "relaxed_in": "r²SCAN", "starting_structure": "a calculated one from the Alexandria database"}, "values": {"band_gap_eV": 2.42, "gap_type": "direct", "valence_top_at": "near k = (0.24, 0.24, 0)", "conduction_bottom_at": "near k = (0.24, 0.24, 0)", "least_direct_gap_eV": 2.42, "sizes_of_the_largest_moments_within_atomic_spheres_μB": {"Nb": 0.48}}, "ground_state": {"method": "r²SCAN", "program": "dft", "energy_above_hull_meV_per_atom": 36, "band_gap_eV": 0.86, "magnetic_order": "ferromagnetic", "kind_of_order_is_decided_in_this_method": false}, "notes_on_the_results": {"notes": ["Both edges belong to the majority spin.", "The valence bands are as high at R, to within 0.01 eV.", "The conduction bands are as low at Γ, to within 0.01 eV.", "The remaining notes are on the crystal's structure and ground state.", "Another structure of this formula, one built by analogy with a form of Rb₂NbF₆, in space group P-3m1, lies 22 meV per atom below the crystal.", "The magnetic order is undecided, since the lowest states are too close to rank with confidence."]}, "run_times": {"this_property": ["HSE06 single point with band energies (18 atoms, 18 k-points, bands at 6 k-points, spin-polarised): 37 s on 16 vCPUs (AMD EPYC)."]}}